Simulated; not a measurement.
{"material": "amorphous Ta₀.₈Mg₀.₂O₁.₆N₀.₄ on GaN", "family": "amorphous insulators on GaN and silicon carbide", "design": {"channel": "GaN", "host": "Ta", "guest": "Mg", "share": 0.2, "nitrogen": 0.2}, "what": "one cell of amorphous Ta₀.₈Mg₀.₂O₁.₆N₀.₄", "formula": "Mg7Ta28N14O56", "method": "Quenched from the melt with the learned potential PET-MAD, which also gave the vibrations, and relaxed with its cell in r²SCAN (our DFT code). The gap with vibrations is from one snapshot, so its difference from the gap at rest is noisy. A gap is at Γ. It passes over one filled level for every 20 anions, and up to as many empty ones that are spread over fewer than ten atoms. The optical permittivity is from r²SCAN in VASP.", "check_against_measurements": {"summary": "Barriers for holes were compared with 18 photoemission values from three groups, mostly of simple oxides on GaN. A change of insulator within one group's values was 0.63 eV off, against 1.03 eV for predicting no change, but among the metal oxides alone it was hardly better than predicting no change. Barriers for electrons failed the same check (1.6 eV off, no better than no change), and oxynitrides, the interface's own dipole and the other properties are unchecked.", "properties": {"barrier for holes": {"bar": "missed, with an error in a change of 0.63 eV, where 0.5 was allowed and predicting no change gives 1.03", "least_change_taken_as_resolved": "0.65 eV"}}, "failed": {"barrier for electrons": "an error in a change of 1.63 eV, against a bar of 0.50 and 1.60 for predicting no change"}}, "known_limit": "Against 12 measured cases on GaN and SiC, ten of this method's conduction edges were within about 0.8 eV, as often high as low. MgO's was about 3 eV too low, and that of an oxide of Al and Ti 1.5 eV too high. So a change in the barrier for electrons between insulators was no better than predicting none.", "caveats": ["By our own rule, a cell is partly crystallised if its cations' strongest Bragg peak is over half a perfect crystal's. Glassy ones have 0.15 to 0.4 of it, and some lie between.", "The hybrid's gaps of these glasses can miss those of real films by about 2 eV either way. Silica's is 9.9 eV against a measured 8.9 (Afanas'ev and Stesmans, 2000), and MgO's barriers on GaN are 2.3 eV for holes and 0.1 for electrons, against a measured 1.2 and 2.8 (Supardan and colleagues, 2019)."], "quench_ps": 14.4, "partly_crystallised": false, "density_g_cm3": 6.802, "optical_permittivity_zz": 4.394, "gap_ev": {"r2scan": 3.122, "hse06": 3.959, "dielectric_dependent_pbe0": 4.537, "dielectric_dependent_pbe0_with_vibrations": 4.515}, "cations": {"Mg": {"anions_around": 5.0, "median_bond_angstrom": 2.056}, "Ta": {"anions_around": 5.357, "median_bond_angstrom": 1.963}}, "largest_force_left_ev_angstrom": 0.06, "structure_from_learned_potential": {"lattice_angstrom": [[11.553, 0.0, 0.0], [0.0, 11.553, 0.0], [0.0, 0.0, 11.553]], "sites_fractional": [["O", 0.275, 0.2234, 0.2032], ["Ta", 0.8268, 0.2873, 0.3144], ["Ta", 0.3191, 0.8765, 0.653], ["O", 0.9005, 0.8437, 0.6354], ["Mg", 0.3348, 0.6931, 0.0376], ["O", 0.4402, 0.4249, 0.9966], ["N", 0.0418, 0.8053, 0.8898], ["Mg", 0.7318, 0.0429, 0.3512], ["O", 0.2991, 0.4355, 0.6171], ["O", 0.6737, 0.1287, 0.7599], ["Ta", 0.7067, 0.7462, 0.3019], ["O", 0.1785, 0.0393, 0.9585], ["O", 0.6257, 0.5976, 0.2923], ["Ta", 0.0227, 0.9083, 0.5496], ["O", 0.7632, 0.2041, 0.4511], ["O", 0.581, 0.8144, 0.3783], ["O", 0.1348, 0.1225, 0.3615], ["O", 0.2378, 0.4426, 0.1577], ["O", 0.2354, 0.6345, 0.9149], ["Ta", 0.9081, 0.5333, 0.3993], ["N", 0.2313, 0.6599, 0.1971], ["O", 0.7626, 0.4516, 0.3864], ["Ta", 0.2913, 0.5389, 0.2948], ["O", 0.6506, 0.3089, 0.284], ["O", 0.008, 0.9033, 0.3906], ["N", 0.5315, 0.4321, 0.5062], ["O", 0.711, 0.7463, 0.1371], ["Ta", 0.3679, 0.3469, 0.1353], ["O", 0.0439, 0.2324, 0.0536], ["O", 0.6775, 0.3337, 0.6538], ["O", 0.3342, 0.0379, 0.3867], ["Ta", 0.0866, 0.6402, 0.872], ["Ta", 0.0696, 0.6474, 0.157], ["Ta", 0.7457, 0.2803, 0.8145], ["N", 0.4254, 0.2754, 0.7455], ["O", 0.5298, 0.1799, 0.5445], ["O", 0.3331, 0.248, 0.4752], ["O", 0.2915, 0.2718, 0.9707], ["Ta", 0.2581, 0.0694, 0.2426], ["O", 0.952, 0.3642, 0.387], ["Ta", 0.1489, 0.4461, 0.5599], ["O", 0.9911, 0.3755, 0.631], ["O", 0.0965, 0.5412, 0.7341], ["N", 0.0537, 0.0669, 0.5782], ["N", 0.5363, 0.906, 0.0404], ["O", 0.8473, 0.3321, 0.1579], ["Ta", 0.0939, 0.8943, 0.03], ["Mg", 0.363, 0.9585, 0.9625], ["O", 0.0095, 0.5648, 0.5334], ["O", 0.8497, 0.1952, 0.6645], ["Ta", 0.5854, 0.5014, 0.9368], ["Ta", 0.9227, 0.5187, 0.6969], ["N", 0.8801, 0.1193, 0.2686], ["O", 0.8011, 0.8945, 0.2837], ["Ta", 0.6853, 0.1518, 0.5889], ["Ta", 0.0076, 0.2079, 0.6574], ["O", 0.595, 0.6536, 0.5596], ["Ta", 0.641, 0.5004, 0.6259], ["O", 0.3695, 0.0213, 0.1365], ["O", 0.8371, 0.1997, 0.9157], ["Ta", 0.4742, 0.732, 0.4938], ["Ta", 0.2182, 0.1303, 0.4956], ["O", 0.3529, 0.8879, 0.8034], ["N", 0.1875, 0.4832, 0.4088], ["O", 0.799, 0.5453, 0.5943], ["Ta", 0.1485, 0.1958, 0.9483], ["Ta", 0.4596, 0.2549, 0.9027], ["O", 0.6996, 0.086, 0.0584], ["N", 0.7403, 0.836, 0.8863], ["Mg", 0.5023, 0.0247, 0.4388], ["O", 0.3585, 0.7169, 0.6111], ["O", 0.2463, 0.8405, 0.0294], ["Ta", 0.5502, 0.0671, 0.1146], ["Mg", 0.8678, 0.4844, 0.0884], ["O", 0.1253, 0.9875, 0.1908], ["Mg", 0.8769, 0.1729, 0.0797], ["Ta", 0.887, 0.8394, 0.8075], ["Ta", 0.9464, 0.9712, 0.2368], ["O", 0.8483, 0.4184, 0.802], ["O", 0.8204, 0.6802, 0.3967], ["N", 0.6172, 0.3271, 0.9062], ["O", 0.4505, 0.8956, 0.5436], ["Ta", 0.4268, 0.3201, 0.5873], ["O", 0.1411, 0.2716, 0.5583], ["N", 0.961, 0.5617, 0.2462], ["Ta", 0.5863, 0.4443, 0.3427], ["N", 0.0151, 0.7995, 0.1479], ["N", 0.5941, 0.5329, 0.7757], ["O", 0.7241, 0.5294, 0.0086], ["O", 0.468, 0.0965, 0.9281], ["Mg", 0.7535, 0.0357, 0.8975], ["O", 0.946, 0.9993, 0.07], ["O", 0.3953, 0.6446, 0.3841], ["O", 0.5103, 0.6579, 0.9876], ["O", 0.5772, 0.0497, 0.2759], ["O", 0.4884, 0.2267, 0.1051], ["O", 0.0809, 0.2191, 0.8006], ["O", 0.2844, 0.0354, 0.615], ["Ta", 0.6275, 0.7834, 0.0018], ["O", 0.9056, 0.9941, 0.8162], ["O", 0.0178, 0.5725, 0.008], ["O", 0.157, 0.839, 0.6074], ["O", 0.9136, 0.6527, 0.79], ["O", 0.6755, 0.0104, 0.5142], ["N", 0.4363, 0.4357, 0.2601]]}, "structure_after_r2scan": {"lattice_angstrom": [[11.495, -0.045, 0.124], [-0.045, 11.652, 0.028], [0.124, 0.028, 11.537]], "sites_fractional": [["O", 0.2654, 0.2242, 0.2009], ["Ta", 0.8239, 0.2907, 0.3139], ["Ta", 0.3194, 0.882, 0.6496], ["O", 0.8991, 0.8447, 0.6378], ["Mg", 0.3408, 0.6985, 0.0447], ["O", 0.4337, 0.4264, 0.996], ["N", 0.0398, 0.8043, 0.8868], ["Mg", 0.729, 0.0421, 0.352], ["O", 0.2998, 0.4339, 0.62], ["O", 0.6722, 0.13, 0.7598], ["Ta", 0.7157, 0.745, 0.2988], ["O", 0.1814, 0.0364, 0.9579], ["O", 0.6299, 0.5995, 0.2875], ["Ta", 0.0226, 0.911, 0.5513], ["O", 0.7601, 0.2044, 0.4487], ["O", 0.5905, 0.8115, 0.3799], ["O", 0.1287, 0.1175, 0.3593], ["O", 0.2315, 0.4488, 0.1604], ["O", 0.2042, 0.6223, 0.9692], ["Ta", 0.9201, 0.5292, 0.3884], ["N", 0.2516, 0.6619, 0.2068], ["O", 0.7684, 0.4563, 0.3712], ["Ta", 0.3037, 0.5421, 0.3024], ["O", 0.6476, 0.3099, 0.287], ["O", 0.0078, 0.9067, 0.393], ["N", 0.5325, 0.4352, 0.5044], ["O", 0.7202, 0.7508, 0.134], ["Ta", 0.3597, 0.3483, 0.1353], ["O", 0.0392, 0.2159, 0.0554], ["O", 0.6665, 0.3339, 0.655], ["O", 0.3321, 0.045, 0.3811], ["Ta", 0.072, 0.6382, 0.8784], ["Ta", 0.103, 0.6131, 0.1394], ["Ta", 0.7432, 0.2832, 0.8127], ["N", 0.4227, 0.2753, 0.7462], ["O", 0.5268, 0.1803, 0.5432], ["O", 0.3325, 0.251, 0.4762], ["O", 0.2882, 0.2708, 0.9716], ["Ta", 0.2534, 0.0696, 0.2394], ["O", 0.951, 0.3598, 0.3909], ["Ta", 0.1514, 0.4464, 0.5613], ["O", 0.0022, 0.3806, 0.6478], ["O", 0.0981, 0.5529, 0.7374], ["N", 0.0543, 0.0691, 0.5812], ["N", 0.5392, 0.908, 0.0454], ["O", 0.8449, 0.3324, 0.156], ["Ta", 0.0992, 0.8803, 0.0333], ["Mg", 0.365, 0.9627, 0.9587], ["O", 0.009, 0.5615, 0.5338], ["O", 0.8475, 0.2031, 0.6593], ["Ta", 0.5809, 0.5026, 0.9381], ["Ta", 0.922, 0.524, 0.6928], ["N", 0.877, 0.1235, 0.2654], ["O", 0.805, 0.8977, 0.2867], ["Ta", 0.6824, 0.1528, 0.5891], ["Ta", 0.0074, 0.2108, 0.6582], ["O", 0.5988, 0.6558, 0.5658], ["Ta", 0.6389, 0.5016, 0.6277], ["O", 0.3697, 0.0252, 0.1352], ["O", 0.8337, 0.2021, 0.9123], ["Ta", 0.4818, 0.7352, 0.4977], ["Ta", 0.2156, 0.1328, 0.4918], ["O", 0.3555, 0.897, 0.7985], ["N", 0.1888, 0.4852, 0.4096], ["O", 0.7975, 0.5408, 0.5907], ["Ta", 0.1467, 0.1889, 0.9475], ["Ta", 0.4566, 0.2563, 0.9028], ["O", 0.6998, 0.0887, 0.058], ["N", 0.7362, 0.8393, 0.8852], ["Mg", 0.4967, 0.0347, 0.4391], ["O", 0.362, 0.7235, 0.6153], ["O", 0.2579, 0.8423, 0.0228], ["Ta", 0.5482, 0.0702, 0.1153], ["Mg", 0.8612, 0.4879, 0.0912], ["O", 0.1269, 0.9753, 0.1906], ["Mg", 0.8673, 0.1764, 0.0785], ["Ta", 0.8867, 0.842, 0.8086], ["Ta", 0.9481, 0.9806, 0.2426], ["O", 0.84, 0.4214, 0.7948], ["O", 0.8329, 0.6762, 0.3838], ["N", 0.614, 0.3304, 0.9075], ["O", 0.4503, 0.8997, 0.5363], ["Ta", 0.4279, 0.32, 0.5874], ["O", 0.1352, 0.2727, 0.551], ["N", 0.9795, 0.5468, 0.2372], ["Ta", 0.5872, 0.4477, 0.3405], ["N", 0.0449, 0.762, 0.1327], ["N", 0.5895, 0.5364, 0.7772], ["O", 0.7164, 0.5319, 0.0126], ["O", 0.4721, 0.0997, 0.9302], ["Mg", 0.7486, 0.0372, 0.894], ["O", 0.9472, 0.9772, 0.0777], ["O", 0.4073, 0.6389, 0.3942], ["O", 0.5083, 0.6604, 0.9894], ["O", 0.5755, 0.0527, 0.2762], ["O", 0.4825, 0.2295, 0.1071], ["O", 0.0809, 0.2123, 0.8004], ["O", 0.2852, 0.0402, 0.608], ["Ta", 0.628, 0.7842, 0.0047], ["O", 0.9036, 0.9957, 0.8173], ["O", 0.9933, 0.5553, 0.9974], ["O", 0.1578, 0.8437, 0.6052], ["O", 0.9074, 0.6532, 0.7909], ["O", 0.6729, 0.0124, 0.5165], ["N", 0.4375, 0.4335, 0.2575]]}, "run_times": ["r²SCAN and HSE06 on the channel's crystal in our DFT code (4 atoms): 11 s on 16 vCPUs (Intel Xeon).", "melt, quench and vibrations of the glass with PET-MAD, 6 runs (105 atoms): 1,422 to 2,024 s each on 4 vCPUs (AMD EPYC).", "r²SCAN relaxation of the glass in our DFT code, 6 runs (105 atoms): 217 to 990 s each on 16 vCPUs (Intel Xeon).", "levels of the glass in our DFT code, once with HSE06 and twice with dielectric-dependent PBE0, 6 runs (105 atoms): 327 to 1,261 s each on 16 vCPUs (Intel Xeon).", "melt and quench of the insulator on the channel with PET-MAD, 10 runs (281 atoms): 540 to 1,543 s each on 16 vCPUs (AMD EPYC, Intel Xeon).", "r²SCAN relaxation of the stack in our DFT code, 10 runs (371 atoms): 435 to 1,227 s each on 16 vCPUs (Intel Xeon)."]}